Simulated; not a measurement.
{"formula": "ScPtBi", "space_group": "F-43m", "property": "relaxed structure and formation energy", "method": {"name": "r²SCAN", "program": "dft", "known_error": "On compounds other than oxides and halides in our tests, it missed measured formation enthalpies by 0.06 eV per atom and volumes by 1.6% on average. Its competing phases and elements may have used one too. Put on one zero, their energies agreed within 0.13 meV per atom in nine of ten, but about one magnetic run in fifty ended in another state."}, "notes": ["A learned potential took the relaxation's first steps, and DFT finished it. No distortion of lower symmetry was looked for, except any that an order of spins or orbitals brings, so the crystal may be unstable against one.", "The hull is built from a list of measured and predicted phases of these elements, in the same method. Most of those were relaxed by a learned potential and then loosely by DFT, which in a few left the potential's cell as it was.", "In our tests the cohesive energies of 22 transition metals missed by 0.4 eV per atom on average, and a compound carries its elements' errors in proportion.", "Without spin–orbit coupling, which lowers free atoms of Tl, Pb, Bi and Po, the cohesive energy is too high.", "Our list of phases has no other structure of this formula, so none was compared."], "caution": "Some of these results are doubtful; see the notes after them.", "values": {"formation_energy_eV_per_atom": -1.058, "energy_above_hull_meV_per_atom": 0, "cohesive_energy_eV_per_atom": 5.05, "band_gap_eV": 0.0, "states_at_fermi_level_per_eV_per_atom": 0.008, "unenhanced_sommerfeld_coefficient_mJ_per_K2_per_mol_of_atoms": 0.018, "density_g_per_cm3": 10.92, "volume_Å3_per_atom": 22.75, "magnetic_order": "none", "formation_energy_with_spin_orbit_eV_per_atom": -0.994, "band_gap_with_spin_orbit_eV": 0.0, "states_at_fermi_level_with_spin_orbit_per_eV_per_atom": 0.009, "dimensions_of_bonding": 3, "is_polar": false, "nearest_neighbours_Å": {"Pt–Bi": 2.81, "Sc–Pt": 2.81}, "neighbours": {"Sc": "4 Pt at 2.81 Å and 6 Bi at 3.24 Å", "Pt": "4 Bi at 2.81 Å and 4 Sc at 2.81 Å", "Bi": "4 Pt at 2.81 Å and 6 Sc at 3.24 Å"}, "lowest_mixture_of_other_formulas": [{"formula": "ScPt2", "space_group": "I4_1/amd", "share_of_atoms": 0.5, "formation_energy_eV_per_atom": -1.218, "structure_is_from": "Alexandria"}, {"formula": "ScBi", "space_group": "P6_3/mmc", "share_of_atoms": 0.333, "formation_energy_eV_per_atom": -0.85, "structure_is_from": "our own calculations"}, {"formula": "Bi", "share_of_atoms": 0.167}], "energy_above_that_mixture_meV_per_atom": -166}, "structure": {"cell": {"a": 6.487}, "sites": [["Sc", "4a", 0, 0, 0], ["Pt", "4c", 0.25, 0.25, 0.25], ["Bi", "4b", 0.5, 0.5, 0.5]], "relaxed_in": "r²SCAN", "before_relaxation": {"source": "a calculated one, made by putting other elements into a structure from the Materials Project or the Crystallography Open Database and relaxing it with the learned potential PET-OMat", "space_group": "F-43m", "cell": {"a": 6.528}, "sites": [["Sc", "4a", 0, 0, 0], ["Pt", "4c", 0.25, 0.25, 0.25], ["Bi", "4b", 0.5, 0.5, 0.5]]}}, "notes_on_the_results": {"notes": ["The values with spin–orbit coupling rest on a further run, with no atom moved. All the others leave it out. In our tests on four compounds of Pb, formation energies lay 0.12 eV per atom below measured enthalpies on average without the coupling, and 0.03 below with it. The states vary steeply with energy near the Fermi level, so their average can be far from the density at that level itself.", "The states at the Fermi level are averaged over about 0.1 eV. The mesh of k-points doesn't resolve so few, so they and the Sommerfeld coefficient are only rough.", "The formation energy is relative to hcp Sc (ferromagnetic in r²SCAN, unlike the real metal; the moments lower it by about 40 meV per atom), fcc Pt and rhombohedral Bi.", "The relaxed crystal is itself among the listed phases, one built by analogy with a form of ScPdBi.", "No lower state came from starting with parallel spins.", "Any gap is under 0.05 eV, as the valence and conduction bands touch or nearly do. They are at most 0.01 eV apart.", "With spin–orbit coupling it has no gap, as the valence and conduction bands touch. Without it there is none, as they touch.", "Its bands, in r²SCAN, touch or overlap only slightly, and that functional can close a real gap."]}, "run_times": {"relaxation_and_ground_state": ["The learned potential PET-MAD, first guess at the structure, which DFT may not use (3 atoms): 13 s on 4 vCPUs (Intel Xeon).", "r²SCAN single point, 4 runs (3 atoms): from 5 s (5×5×5 k-mesh, spin-polarised) to 10 s (8×8×8 k-mesh, spin-polarised, light settings) on 4 vCPUs (Intel Xeon), summing to 30 s.", "r²SCAN relaxation, 2 runs (3 atoms): 8 s (8×8×8 k-mesh, 4 steps) and 17 s (15×15×15 k-mesh, 3 steps) on 4 vCPUs (Intel Xeon).", "r²SCAN single point with band energies, 3 runs (3 atoms, 9×9×9 k-mesh): from 7 s (bands at 2 k-points) to 15 s (bands at 332 k-points) on 4 vCPUs (Intel Xeon), summing to 34 s.", "r²SCAN single point with density of states (3 atoms, 2,000 k-points): 12 s on 4 vCPUs (Intel Xeon).", "r²SCAN+SOC single point with density of states (3 atoms, 2,000 k-points): 15 s on 16 vCPUs (Intel Xeon).", "r²SCAN+SOC single point with band energies (3 atoms, 2,000 k-points, bands at 8 k-points): 33 s on 4 vCPUs (Intel Xeon).", "Together these used 14 vCPU-minutes."]}}